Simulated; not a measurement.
{"formula": "Ca3Al2O6", "space_group": "I4/mmm", "property": "refractive index and optical absorption", "method": {"name": "r²SCAN by independent particles, moved to HSE06's gap, without excitons, local fields, phonons or spin–orbit coupling", "program": "dft", "known_error": "In our tests on 54 crystals with direct gaps over 1.2 eV, it missed the refractive index measured below the gap by 3% on average, while Abbe numbers were about a quarter too high, and absorption near the edge was often only half the measured."}, "notes": ["Coordinates of k are in the reciprocal axes of the conventional cell.", "The remaining notes are on the crystal's structure and ground state.", "The gap in r²SCAN is typically 20 to 30% too narrow, by our tests."], "values": {"refractive_index_at_long_wavelengths": 1.79, "electronic_permittivity": 3.2, "refractive_index_at_589_nm": 1.81, "refractive_index_at_589_nm_by_polarisation": {"across c": 1.8, "along c": 1.83}, "birefringence_at_long_wavelengths": 0.032, "birefringence_at_589_nm": 0.034, "abbe_number": 50, "onset_of_direct_absorption_at_1_per_μm_eV": 5.38, "onset_above_band_gap_eV": 1.17, "onset_of_direct_absorption_at_10_per_μm_eV": 6.57, "direct_absorption_at_589_nm_per_μm": 0, "efficiency_of_an_ideal_solar_cell_0.5_μm_thick_by_direct_absorption_percent": 0.0}, "measured": ["Measured on Ca3Al2O6 (cubic, Pa-3): refractive index 1.71 (at 589 nm, light microscopy).", "Measured on Ca3Al2O6 (phase not stated): refractive index 1.71 (at 589 nm, cubic).", "Measured on Ca3Al2O6 (cubic, Pa-3): refractive index 1.71 (clinker mineral).", "Measured on Ca3Al2O6 (Pa-3): refractive index 1.71 (at 589 nm, 298 K)."], "structure": {"cell": {"a": 3.655, "c": 18.892}, "sites": [["Ca", "2a", 0, 0, 0], ["Ca", "4e", 0, 0, 0.1829], ["Al", "4e", 0, 0, 0.3975], ["O", "4e", 0, 0, 0.3031], ["O", "8g", 0, 0.5, 0.0832]], "relaxed_in": "r²SCAN", "starting_structure": "a calculated one from the Open Quantum Materials Database"}, "ground_state": {"method": "r²SCAN", "program": "dft", "energy_above_hull_meV_per_atom": 41, "magnetic_order": "none"}, "notes_on_the_results": {"notes": ["Every transition is moved up by 1.10 eV, which makes the least direct gap 4.39 eV, as in HSE06. The band gap in HSE06 is 4.21 eV, and without phonons nothing is absorbed between the two.", "The transition across r²SCAN's least direct gap, at the zone-boundary point k = (0.5, 0.5, 0), is forbidden or nearly so: its Kane energy 2|p|²/m is under 0.01 eV. No transition at that point up to 3.0 eV higher has a mean Kane energy of 1 eV.", "Direct absorption that is under 1 per μm, but can still matter in a thick piece, begins at the least direct gap of 4.39 eV.", "Some polarisation reaches 1 per μm at 5.36 eV, and at 5.94 eV all of them do, a spread of 0.58 eV. By axis, it is first reached at 5.36 eV across c and 5.94 eV along c.", "Up to 11 eV, the mean ε₂, smoothed, has a peak of 4.9 at 9.7 eV.", "The onsets share the error of HSE06's gap. In our tests on crystals other than halides to which it gave 4 to 6 eV, HSE06 missed 14 measured band gaps by 0.4 eV on average, nearly always too narrow, and 28 edges of absorption by as much, either way."]}, "run_times": {"this_property": ["HSE06 single point with band energies (11 atoms, 49 k-points, bands at 1 k-point): 16 s on 16 vCPUs (Intel Xeon).", "r²SCAN single point with independent-particle optics, 2 runs (11 atoms, 128 k-points): 11 s (1 k-point for the optics, 32 empty bands) and 54 s (45 empty bands) on 4 vCPUs (AMD EPYC).", "Together these used 8.6 vCPU-minutes."]}}